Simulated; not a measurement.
{"formula": "HfIr2Pt", "space_group": "P4/mmm", "property": "Bader charges", "method": {"name": "r²SCAN, with Bader's analysis of the density", "program": "our DFT code", "known_error": "In our tests on over 100 crystals, our DFT code's and VASP's mean charges of an element differed by 0.01 e in the median, and by about 0.3 e at most, in perchlorates, where our DFT code's match a calculation with all the electrons."}, "notes": ["A Bader charge is not an oxidation state: in a salt it's usually smaller, and in an alloy it also counts how the atoms share the space.", "Our own script averages the atoms' charges, and gives any maximum of the density on a bond between two like atoms of a non-metal or metalloid to those atoms.", "Electrons between the atoms, as in an electride, count as an atom's unless the density has a maximum there.", "The values leave out spin–orbit coupling."], "values": {"mean_charges_e": {"Hf": 1.93, "Ir": -0.61, "Pt": -0.71}, "mean_basin_volumes_Å3": {"Hf": 10.9, "Ir": 17.0, "Pt": 17.0}}, "structure": {"cell": {"a": 3.984, "c": 3.906}, "sites": [["Hf", "1a", 0, 0, 0], ["Ir", "2e", 0, 0.5, 0.5], ["Pt", "1c", 0.5, 0.5, 0]], "relaxed_in": "r²SCAN", "starting_structure": "a calculated one from the Alexandria database"}, "ground_state": {"method": "r²SCAN", "program": "our DFT code", "energy_above_hull_meV_per_atom": 9, "magnetic_order": "none"}, "run_times": {"this_property": ["Our DFT code, r²SCAN single point with Bader charges (4 atoms, 3,380 k-points): 28 s on 4 vCPUs (AMD EPYC)."]}}